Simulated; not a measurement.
{"formula": "MgRuIrO6", "space_group": "P-31c", "property": "band gap", "method": {"name": "HSE06, without phonons or spin–orbit coupling", "program": "dft", "known_error": "In our tests HSE06 and r²SCAN disagreed on which magnets are half-metals, as on Co₂MnSi and Co₂FeSi, and we have no test of one spin's gap against measurement."}, "notes": ["HSE06 exaggerates a metal's splitting of the spins, and can make a half-metal of one that really has no such gap, or no moments.", "The calculation keeps the crystal's symmetry, so it could miss a gap that needs orbitals or charges to order, or atoms to pair.", "Spin–orbit coupling, which is left out, can open a gap in a partly filled 4d or 5d shell.", "The remaining notes are on the crystal's structure and ground state.", "Without a U, r²SCAN can turn an insulating oxide or halide with moments into a metal.", "The magnetic orders were compared without spin–orbit coupling, which is strong on Ru and Ir, and can change which is lowest.", "r²SCAN can give a metal moments that are too large, or that the real one lacks, and can choose the wrong order."], "structure": {"cell": {"a": 4.981, "c": 8.495}, "sites": [["Mg", "2c", "1/3", "2/3", 0.25], ["Ru", "2b", 0, 0, 0], ["Ir", "2d", "2/3", "1/3", 0.25], ["O", "12i", 0.0098, 0.3357, 0.6234]], "relaxed_in": "r²SCAN", "starting_structure": "a calculated one from the Alexandria database"}, "values": {"band_gap_eV": 0.0, "gap_of_one_spin_eV": 1.12}, "ground_state": {"method": "r²SCAN", "program": "dft", "energy_above_hull_meV_per_atom": 89, "band_gap_eV": 0.0, "band_gap_with_spin_orbit_eV": 0.0, "magnetic_order": "ferrimagnetic"}, "notes_on_the_results": {"notes": ["It is a half-metal in HSE06: the minority spin has a gap of 1.12 eV, with the Fermi level about 0.6 eV above the gap's lower edge.", "In r²SCAN it isn't a half-metal."]}, "run_times": {"this_property": ["HSE06 single point with band energies, 2 runs (18 atoms, 96 k-points, bands at 8 k-points, spin-polarised): 94 s to 1.8 min each on 16 vCPUs (AMD EPYC).", "PBEsol+U single point, 8 runs (18 atoms, 18 k-points, spin-polarised): 8 to 33 s each on 4 vCPUs (AMD EPYC), summing to 2.3 min.", "PBEsol+U search for the lowest filling of the orbitals (18 atoms, 18 k-points, spin-polarised, light settings): 77 s on 4 vCPUs (AMD EPYC).", "Together these used 68 vCPU-minutes."]}}